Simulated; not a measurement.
{"formula": "V2O3", "space_group": "C2/c", "property": "core-level shift in X-ray photoemission", "of": {"line": "V 2p", "reference": "vanadium, in space group 229"}, "method": {"name": "r²SCAN without a U or spin–orbit coupling, with a core electron taken out of one atom in a supercell of 80 atoms, and the valence electrons relaxed (ΔSCF). Our own script subtracts the reference crystal's result", "program": "VASP 6.6.1", "known_error": "Our only tests on magnets were ten lines of Fe, Co, Ni, NiO, Co₃Sn₂S₂, CuBi₂O₄ and VN (to which r²SCAN gives moments), of which divalent Cu's lay 1.5 eV below the measured one, and the others from 0.7 below to 0.4 above, while in ionic oxides without moments most lines were about 1 eV too high."}, "notes": ["Counted from the valence band's top, as the known error's measurements of such crystals are too, a shift tells as much of that top as of the atom's charge. Counted from the Fermi level, as most spectra are, the line would lie higher by up to that top's real distance from the conduction band. The top is r²SCAN's, whose error differs between kinds of state, so a small shift between two crystals with unlike tops may be the functional's.", "A positive shift is a higher binding energy than the reference's. The initial-state part is from the level's depth in the ground state, and the screening part is positive where the hole is screened less well than in the reference. Satellites, vibrations and surfaces are left out.", "The level's depth is from the crystal's own cell, and the screening part from two runs of the supercell with the same settings, with the hole and without. There the hole's atom is a species of its own, and the others may have softer PAW files.", "The reference was calculated at its measured structure.", "The remaining notes are on the crystal's structure and ground state.", "In our tests on oxides, the gap in r²SCAN with a U missed measured ones by 0.5 eV on average, and was about as often too wide as too narrow.", "r²SCAN+U can choose the wrong magnetic order, or give one to a crystal that really has none.", "With a U, an order of the d orbitals can distort a crystal far more than it really does."], "caution": "Some of these results are doubtful; see the notes after them.", "values": {"binding_energy_shift_eV": null, "counted_from": "the valence band's top", "reference_counted_from": "the Fermi level"}, "structure": {"cell": {"a": 8.631, "b": 5.074, "c": 5.545, "beta": 123.34}, "sites": [["V", "8f", 0.0955, 0.2469, 0.0482], ["O", "4e", 0, 0.0697, 0.25], ["O", "8f", 0.1527, 0.4001, 0.7579]], "relaxed_in": "r²SCAN+U (U = 1 eV on V)", "starting_structure": "a measured one from the Crystallography Open Database"}, "ground_state": {"method": "r²SCAN+U", "program": "our DFT code", "energy_above_hull_meV_per_atom": 0, "magnetic_order": "antiferromagnetic", "kind_of_order_is_decided_in_this_method": false}, "notes_on_the_results": {"notes": ["Without any hole, VASP's electrons ended with other moments or a much narrower gap, and so not in the crystal's own state. These numbers are that other state's, and aren't counted as this crystal's values.", "These are the figures that aren't counted. V: 512.38 eV, which is 0.28 higher than in vanadium: +0.54 from the level's depth in the ground state, and −0.26 from the screening of the hole.", "The spins were started in the crystal's antiferromagnetic order, but without its U. The reference, vanadium, is calculated with no moments allowed, so any shift includes what the moments themselves do. The calculated moment on V, if it is real, would split the line into a multiplet. That is left out, since the level is averaged over both spins, so a spectrum's tallest peak may lie elsewhere. The hole changes its atom's valence moment from 1.4 to 2.4 μB. A real line then has satellites, and this is the energy of its best screened part.", "The permittivity couldn't be calculated, so the supercell is left charged, with no correction for that. The energies may be too low by 0.1 to 0.3 eV.", "The remaining notes are on the crystal's structure and ground state.", "The crystal's relaxation began in space group R-3c with 10 atoms in the primitive cell, and didn't keep that symmetry.", "The magnetic order is undecided, since the states that were compared may fill their orbitals differently.", "Against the structure on which the magnetic orders were first compared, the lowest one's relaxation strains the crystal by up to 2.5% and shifts atoms by up to 0.07 Å."]}, "run_times": {"this_property": ["VASP, r²SCAN ground state with its core levels, 2 runs: 14 s (1 atom, 25×25×25 k-mesh) and 17 min (20 atoms, 200 k-points, spin-polarised) on 16 vCPUs.", "VASP, r²SCAN ΔSCF core-level binding energy from a ground state and a core-hole run, 2 runs: 2.9 min (27 atoms, 4×4×4 k-mesh) and 3.7 h (80 atoms, 2×2×2 k-mesh, spin-polarised) on 16 vCPUs (AMD EPYC).", "Together these used 64 vCPU-hours.", "Its runs, timed or not, include those on its reference."]}}